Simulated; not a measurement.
{"formula": "TbMoO4F", "space_group": "P2_1/c", "property": "lattice thermal conductivity", "of": {"temperature_K": 300}, "method": {"name": "the phonons' Boltzmann equation with three-phonon, four-phonon and isotope scattering, and wave-like tunnelling between branches, on forces from r²SCAN", "program": "Our DFT code, phono3py 4.13 and FourPhonon 1.3, with our own scripts for the force constants", "known_error": "In our test of r²SCAN near 300 K on 44 crystals that are bonded in three dimensions, it lay typically 13% above single crystals' measured values and 50% above polycrystals', and one in ten was off by a factor of 2."}, "notes": ["The crystal is taken as perfectly ordered, and any mixing of its elements on one kind of site, as in a solid solution, would usually lower the conductivity, and greatly if their masses differ widely.", "The conductivity is a mean over directions, for the perfect lattice as it is at 0 K, whether or not that survives to this temperature.", "The force constants were fitted to the forces in 70 randomly displaced supercells, with Born charges found by perturbation theory in our DFT code with r²SCAN.", "The strongest bonds set the cubic forces' share, which says little of a loosely held atom.", "The carriers' medians are weighted by the heat that each mode carries, and that of the free path needn't be the product of the other two. These medians follow whichever modes still carry the heat, so more scattering can raise them.", "Branches are counted from the lowest at each wavevector.", "The phonons' mesh has 189 wavevectors, and a listed mode's share of the heat is that of all its equivalent wavevectors together. The modes nearest Γ also stand for the longer waves that the mesh misses, so their shares, and those of the lowest frequencies, depend on the mesh. The four-phonon rates are sampled at random, so the lifetime and share of a mode that is scattered mostly that way can be far off.", "Tunnelling between branches is in the conductivity, and is left out of the shares of the heat and of the medians.", "The 4f levels of Tb, which scatter phonons and hold heat in a real crystal, are left out.", "Wavevectors q are in the reciprocal axes of the conventional cell.", "Our tests of these vibrations against measurement had no crystal with a partly filled 4f shell in the core.", "The remaining notes are on the crystal's structure and ground state.", "Tb is calculated as trivalent, with its 4f electrons held in the core, so their moment and levels are left out. Its PAW file is pslibrary's, regenerated with an added f projector that was set by agreement with VASP.", "Tb's filled 4f level can really lie above the anions' bands, and narrow the gap greatly.", "The gap in r²SCAN is usually too narrow, unless a real 4f level lies inside it."], "structure": {"cell": {"a": 5.217, "b": 12.321, "c": 6.674, "beta": 113.07}, "sites": [["Tb", "4e", 0.1386, 0.0516, 0.3], ["Mo", "4e", 0.422, 0.1432, 0.8706], ["O", "4e", 0.1931, 0.0657, 0.9614], ["O", "4e", 0.264, 0.6535, 0.4079], ["O", "4e", 0.3079, 0.2242, 0.2935], ["O", "4e", 0.495, 0.0693, 0.6644], ["F", "4e", 0.0453, 0.5987, 0.9622]], "relaxed_in": "r²SCAN", "starting_structure": "a calculated one from the Materials Project"}, "values": {"conductivity_W_per_m_K": 2.5, "conductivity_by_axis_W_per_m_K": {"a": 2.5, "b": 2.1, "c": 2.8}, "principal_conductivities_W_per_m_K": [2.1, 2.4, 2.8], "isotopically_pure_conductivity_W_per_m_K": 2.5, "conductivity_in_100_nm_grains_W_per_m_K": 1.9, "conductivity_by_axis_within_one_100_nm_grain_W_per_m_K": {"a": 1.9, "b": 1.5, "c": 2.2}, "frequency_below_which_heat_is_carried_in_100_nm_grains_cm-1": {"50%": 55, "90%": 348}, "percent_of_heat_by_the_lowest_three_branches_in_100_nm_grains": 53, "lattice_thermal_diffusivity_mm2_per_s": 1.1, "isochoric_heat_capacity_MJ_per_m3_K": 2.26, "heat_carriers": {"median_free_path_nm": 26, "median_speed_km_per_s": 2.3, "median_lifetime_ps": 9.2, "percent_of_heat_capacity_that_carries_half_the_heat": 0.62}, "frequency_below_which_heat_is_carried_cm-1": {"50%": 44, "90%": 214}, "percent_of_heat_by_frequency_cm-1": {"0 to 100": 81, "100 to 200": 9, "200 to 300": 2, "300 to 400": 2, "400 to 500": 1, "500 to 600": 0, "600 to 700": 0, "700 to 800": 3, "over 800": 3}, "percent_of_heat_by_branch": {"1": 25, "2": 22, "3": 15, "4": 7, "5": 8, "6": 1, "7 to 84": 21}, "modes_that_carry_the_most_heat": [{"branch": 1, "at": "q = (0, 1/3, 0)", "equivalent_wavevectors": 2, "frequency_cm-1": 20, "speed_km_per_s": 2.2, "lifetime_ps": 67, "percent_of_heat": 4.0}, {"branch": 3, "at": "q = (0, 0, 1/7)", "equivalent_wavevectors": 2, "frequency_cm-1": 40, "speed_km_per_s": 5.0, "lifetime_ps": 15, "percent_of_heat": 3.4}, {"branch": 1, "at": "q = (1/9, 0, −1/7)", "equivalent_wavevectors": 2, "frequency_cm-1": 22, "speed_km_per_s": 2.5, "lifetime_ps": 57, "percent_of_heat": 3.2}, {"branch": 3, "at": "q = (1/9, 0, 0)", "equivalent_wavevectors": 2, "frequency_cm-1": 37, "speed_km_per_s": 4.7, "lifetime_ps": 17, "percent_of_heat": 3.2}, {"branch": 3, "at": "q = (1/9, 0, −1/7)", "equivalent_wavevectors": 2, "frequency_cm-1": 44, "speed_km_per_s": 4.9, "lifetime_ps": 13, "percent_of_heat": 2.7}, {"branch": 1, "at": "q = (0, 0, 1/7)", "equivalent_wavevectors": 2, "frequency_cm-1": 19, "speed_km_per_s": 2.5, "lifetime_ps": 47, "percent_of_heat": 2.5}, {"branch": 1, "at": "q = (1/9, 1/3, 0)", "equivalent_wavevectors": 4, "frequency_cm-1": 28, "speed_km_per_s": 2.3, "lifetime_ps": 25, "percent_of_heat": 2.4}, {"branch": 2, "at": "q = (0, 1/3, 0)", "equivalent_wavevectors": 2, "frequency_cm-1": 24, "speed_km_per_s": 2.6, "lifetime_ps": 28, "percent_of_heat": 2.3}], "heat_capacity_weighted_anharmonic_linewidth_percent_of_frequency": 2.9, "cubic_forces_at_classical_thermal_displacements_percent_of_harmonic": 14, "four_phonon_percent_of_heat_carrying_phonons_scattering": 18, "tunnelling_percent_of_conductivity": 14}, "ground_state": {"method": "r²SCAN", "program": "our DFT code", "energy_above_hull_meV_per_atom": 0, "magnetic_order_without_4f_moments": "none"}, "notes_on_the_results": {"notes": ["The direction of the lowest principal value lies along b.", "The conductivity would be 22% higher without four-phonon scattering, and unchanged in the relaxation-time approximation.", "Our own correction for the longest sound waves, which phono3py's mesh samples poorly, gives 16% of the conductivity.", "The grains' walls are taken to scatter every phonon. The conductivity in grains includes 0.36 W/(m K) of tunnelling, which was calculated again with the walls' scattering added to the modes' widths. The values by axis within one grain include tunnelling.", "Tunnelling isn't calculated again for the mean values without four-phonon scattering and with one isotope of each element, but is held at 0.35 W/(m K).", "By the fitted force constants, the lowest optical mode at Γ is 47 cm⁻¹, with 52% of its kinetic energy on Tb, 27% on Mo and 15% on O; and the lowest mode of the waves that double the cell, at q = (0, 1/2, 0), is 30 cm⁻¹, moving the atoms mostly along c, with 49% of its kinetic energy on Tb, 28% on Mo and 17% on O. Under 40 cm⁻¹ the fit can be off by tens of cm⁻¹, and can hide a weak instability. A mode can be low because its atoms are heavy, so these shares needn't show which atom is held most loosely.", "A separate calculation of its harmonic spectrum, by frozen waves, found no imaginary mode at its own wavevectors."]}, "run_times": {"this_property": ["Drawing of randomly displaced supercells: 3 s on 4 vCPUs (AMD EPYC).", "Our DFT code, r²SCAN single point, 72 runs: from 10 s (84 atoms, 3 k-points) to 42 s (140 atoms, 6 k-points) on 16 vCPUs (AMD EPYC), summing to 20 min.", "Our DFT code, r²SCAN single point, 2 runs (84 atoms, 2 k-points): 13 s each on 4 vCPUs (AMD EPYC).", "Our DFT code, r²SCAN DFPT permittivity and Born charges with their ground state (28 atoms, 24 k-points): 1.8 min on 16 vCPUs (AMD EPYC).", "phono3py and FourPhonon, phonon Boltzmann transport with three-phonon scattering and randomly sampled four-phonon processes, after a fit of force constants to given forces (28 atoms, 189 three-phonon q-points): 8.3 min on 16 vCPUs (AMD EPYC).", "Together these used 8.0 vCPU-hours."]}}